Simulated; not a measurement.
{"formula": "AuBi2As", "space_group": "R3m", "property": "Bader charges", "method": {"name": "r²SCAN+rVV10, with Bader's analysis of the density", "program": "our DFT code", "known_error": "In our tests on over 100 crystals, our DFT code's and VASP's mean charges of an element differed by 0.01 e in the median, and by about 0.3 e at most, in perchlorates, where our DFT code's match a calculation with all the electrons."}, "notes": ["A Bader charge is not an oxidation state: in a salt it's usually smaller, and in an alloy it also counts how the atoms share the space.", "Our own script averages the atoms' charges, and gives any maximum of the density on a bond between two like atoms of a non-metal or metalloid to those atoms.", "Electrons between the atoms, as in an electride, count as an atom's unless the density has a maximum there.", "The values leave out spin–orbit coupling."], "values": {"mean_charges_e": {"Au": -0.61, "Bi": 0.58, "As": -0.54}, "mean_basin_volumes_Å3": {"Au": 26.5, "Bi": 25.9, "As": 25.0}}, "structure": {"cell": {"a": 4, "c": 22.371}, "sites": [["Au", "3a", 0, 0, 0], ["Bi", "3a", 0, 0, 0.2486], ["Bi", "3a", 0, 0, 0.4158], ["As", "3a", 0, 0, 0.8313]], "relaxed_in": "r²SCAN+rVV10", "starting_structure": "a calculated one from the Alexandria database"}, "ground_state": {"method": "r²SCAN+rVV10", "program": "our DFT code", "energy_above_hull_meV_per_atom": 115, "magnetic_order": "none"}, "run_times": {"this_property": ["Our DFT code, r²SCAN+rVV10 single point with Bader charges (4 atoms, 2,646 k-points): 69 s on 4 vCPUs (Intel Xeon)."]}}